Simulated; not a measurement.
{"formula": "Hf3ZrS8", "space_group": "R-3m", "property": "point defect", "of": {"defect": "Al on Hf's site"}, "method": {"name": "HSE06 supercell at one k-point, with the atoms held where r²SCAN+rVV10 left them after a search in PBEsol, and corrected for its size", "program": "VASP 6.6.1, with our DFT code for the band gap and the permittivities, and pydefect 0.10.1 for the correction"}, "notes": ["Charges from +1 to −1 were calculated, in a supercell of 48 atoms whose images lie 10.3 Å apart. There, at one mean-value k-point, away from Γ, VASP relaxed nine defect structures with PBEsol, and then, with r²SCAN+rVV10, the best at each charge that the defect held. A relaxation stops, often at its first step in the second functional, once it is predicted to gain under 4 meV more in the first or 8 meV in the second, and that gain is counted. One that runs out of steps may have up to 50 meV left. The size correction (after Kumagai and Oba) uses a static permittivity of 5 to 38 by axis.", "VASP then ran HSE06 on three of the defect's structures and on the perfect cell, with the atoms held. Those are the states that were stable in r²SCAN or might become so, and the hybrid hasn't tested any other charge. The valence-band top is the perfect cell's highest level, moved by r²SCAN's step from its k-point to the true top, and the gap of 1.7 eV is HSE06's by our DFT code. These values leave out spin–orbit coupling, which hardly changes the ground state's gap.", "This Al has no valence electron left to give once the defect's charge is −1, so at +1 the further holes are on the host's atoms. Only the nearest neighbours are listed, so longer bonds may be left out.", "The remaining notes are on the crystal's structure and ground state.", "The gap in r²SCAN+rVV10 is typically 20 to 30% too narrow, by our tests."], "values": {"host_band_gap_eV": 1.7, "stable_charges": [1, -1], "transition_levels": [{"charges": "+1/-1", "above_valence_band_eV": 0.35, "below_conduction_band_eV": 1.35}]}, "structure": {"cell": {"a": 7.289, "c": 18.011}, "sites": [["Hf", "9d", 0.5, 0, 0.5], ["Zr", "3b", 0, 0, 0.5], ["S", "6c", 0, 0, 0.2463], ["S", "18h", 0.1653, 0.8347, 0.0868]], "relaxed_in": "r²SCAN+rVV10", "starting_structure": "a calculated one from the Alexandria database"}, "ground_state": {"method": "r²SCAN+rVV10", "program": "our DFT code", "energy_above_hull_meV_per_atom": 8, "magnetic_order": "none"}, "notes_on_the_results": {"notes": ["As the Fermi level rises through the gap, the defect's charge goes from +1 to −1. (+1/−1) lies 0.35 eV above the valence-band top and 1.35 eV below the conduction-band bottom. It takes more than one electron at once (negative U), and there the charge 0 lies 0.25 eV higher.", "Counting from the valence-band top, the study from r²SCAN+rVV10's energies, in the same gap, has (+1/−1) at 0.20 eV.", "At a charge of −1, it has 6 S at 2.46 Å, where Hf had 6 S at 2.54 Å. At a charge of +1, it has 6 S at 2.28 to 2.52 Å, where Hf had 6 S at 2.54 Å, and lies 0.5 Å off the site, and two S have formed a bond of 2.21 Å."], "on_the_method": {"known_error": "Only two deep acceptors' levels were checked, which were 0.06 and 0.13 eV deeper than measured."}}, "run_times": {"this_property": ["Our DFT code, r²SCAN single point, 2 runs (12 atoms): 9 s (50 k-points) and 12 s (5×5×5 k-mesh) on 4 vCPUs (AMD EPYC).", "Our DFT code, r²SCAN single point with band energies, 2 runs (12 atoms, 50 k-points): 11 s (bands at 11 k-points) and 16 s (bands at 33 k-points) on 4 vCPUs (AMD EPYC).", "Our DFT code, HSE06 single point with band energies (12 atoms, 4×4×4 k-mesh, bands at 1 k-point): 67 s on 16 vCPUs (AMD EPYC).", "Our DFT code, r²SCAN single point with band energies (12 atoms, 4×4×4 k-mesh, bands at 4 k-points): 7 s on 4 vCPUs (AMD EPYC).", "Our DFT code, r²SCAN DFPT Γ-point phonons, permittivity and Born charges with their ground state (12 atoms, 108 k-points, 6×6×6 k-mesh for the density and further k-points of its own for the field's response): 78 s on 16 vCPUs (AMD EPYC).", "pydefect, finite-size charge corrections, 16 runs: 2 to 4 s each on 4 vCPUs (AMD EPYC), summing to 40 s.", "Its runs, timed or not, include those on the perfect crystal, and the semilocal search for the defect's structures."]}}